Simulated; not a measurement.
{"material": "Eu on Cd₂SeTe(001)", "family": "semiconductors under one contact", "design": {"semiconductor": "Cd2SeTe", "face": "(001)", "contact": "Eu"}, "name": "Eu on Cd₂SeTe(001)", "semiconductor": "Cd2SeTe", "semiconductor_face": "(001)", "contact": "Eu", "contact_structure": "bcc", "contact_space_group": "Im-3m", "spin": "collinear, started from parallel moments", "terminating_element": null, "segregated_element": null, "method": "Periodic cells of alternating semiconductor and contact, each with two interfaces and its own orientation of the contact, which takes the strain. The learned potential PET-MAD chose each cell's endings and arrangement. Our DFT code then relaxed all but the semiconductor's middle in r²SCAN (PAW, 480 eV). A barrier joins r²SCAN's Fermi level to the bulk's HSE06 band edges through the electrostatic potential in that middle, with spin–orbit coupling in the valence edge. It and the interface energy are means of the cell's two interfaces. The interface energy is against the bulk semiconductor and the strained contact, whose strain energy is r²SCAN's, at the chemical potentials given, which are in the middle of any range that is left free, and against the pure element for any added atoms. What any stress in that crystal adds to their difference is taken out. The comparison with measurements doesn't test that strain energy. The interface energy with no reservoir has each cell at the potentials that favour it least, of those that the two crystals allow with the difference between the two mixed elements held as given. A relaxation has settled once its forces are under 0.12 eV/Å and the next step promises under 0.03 eV, or once they are under 0.35 eV/Å and two steps have gained under 0.03 eV.", "check_against_measurements": {"summary": "The calculated electron barriers were compared with 84 published values, for cleanly laid metals and a few silicides on 16 semiconductors, and their difference between two semiconductors under one contact was 0.42 eV off (root mean square), or 0.38 eV without two partly finished cases. Diamond, SiC, GaN and ZnO were then set aside, as their barriers had been 0.6 to 1.2 eV off in separate checks of changing the contact, and on the other eleven it was 0.30 eV off, against 0.58 eV for predicting none, with barriers that were 0.16 eV too low on average, and nearly 0.4 eV on ZnS, ZnTe and CdTe. The difference between two contacts on one III–V crystal was worse than predicting none, and so was that between two nitrides or other such compounds on Si or Ge. On Ge, counting a later comparison, six of the seven contacts that were calculated under 0.35 eV measure 0.49 to 0.60. The ordered alloys, InAs, GaSb, AlSb, AlP, BP, BAs, BeTe, CdSe, the polar faces of CdS, compound contacts on any of these but Si and Ge, hole barriers, interface energies and the effect of changing the face are unchecked.", "properties": {"electron barrier": {"bar": "missed, with an error in a change of 0.42 eV, against a bar of 0.40 and 1.50 for predicting no change, once two partly finished cases are counted", "least_change_taken_as_resolved": "0.45 eV"}}, "failed": {"a barrier's change between two contacts on one III–V crystal": "an error in a change of 0.22 eV, against a bar of 0.40 and 0.17 for predicting no change", "a barrier's change between two nitrides or other such compounds on Si or Ge": "an error in a change of 0.36 eV, against a bar of 0.40 and 0.26 for predicting no change"}}, "notes": ["every interface is clean and at 0 K; the search lets the outer 3 to 4 Å of each crystal mix, which for a reactive metal can take up most or all of the contact, as that may be only 11 Å thick", "the search is short and can miss the lowest arrangement, and the barriers have no image lowering or band bending", "the k-mesh is shifted to leave out the zone's centre, so states at a band's very edge aren't sampled; a negative barrier means that the Fermi level lies in the band, and its size is rough", "VASP supplied the band edges' small steps from the k-mesh to the true extrema, and the spin–orbit shift", "the learned potential was given Sr in place of Eu", "the two mixed elements' chemical potentials differ as the energies of formation of CdSe and CdTe do, or as nearly as the contact allows", "Cd₂SeTe is an ordered crystal, which stands for the alloy with equal parts", "a parent compound's calculated gap is 0.2 to 0.4 eV too narrow, so this crystal's is probably narrower than the real alloy's"], "caution": "Some of these results are doubtful; see the notes after them.", "electron_barrier_eV": -0.53, "hole_barrier_eV": 1.63, "hse06_band_gap_eV": 1.1, "interface_energy_J_per_m2": -5.4, "interface_energy_with_no_reservoir_J_per_m2": -4.85, "values_are": "means over the cells", "cells_without_a_result": 0, "barrier_standard_error_eV": 0.14, "barrier_standard_error_is": "from the 0.14 eV by which such a contact's cells usually scatter", "chemical_potentials_against_the_elements_eV": {"Cd": -0.55, "Se": -0.95, "Te": -0.55, "Eu": 0.0}, "cells": [{"contact_face": "(100)", "contact_strains_percent": [1.2, 1.2], "area_angstrom2": 40.5, "formula": "Cd18Eu11Se14Te9", "electron_barrier_eV": -0.53, "hole_barrier_eV": 1.63, "interface_energy_J_per_m2": -5.4, "k_mesh": [4, 4, 1], "largest_force_eV_per_angstrom": 0.079, "relaxation_settled": true, "thickest_mixed_layer_angstrom": 9.3, "contact_atoms": 11, "contact_atoms_over_3.6_angstrom_from_the_semiconductors": 0, "structure_from_the_learned_potential": {"lattice_angstrom": [[4.5, 4.501, 0.0], [-4.5, 4.501, 0.0], [0.801, -1.359, 41.812]], "species": ["Se", "Se", "Eu", "Se", "Se", "Eu", "Cd", "Cd", "Eu", "Te", "Te", "Cd", "Cd", "Se", "Se", "Cd", "Cd", "Te", "Te", "Cd", "Cd", "Se", "Se", "Cd", "Cd", "Te", "Te", "Cd", "Cd", "Se", "Se", "Cd", "Cd", "Te", "Te", "Cd", "Cd", "Eu", "Eu", "Se", "Se", "Eu", "Te", "Se", "Eu", "Cd", "Se", "Eu", "Eu", "Eu", "Eu", "Cd"], "cartesian_positions_angstrom": [[1.982, 3.929, -20.514], [-2.574, 3.407, -20.435], [0.761, 3.005, -16.076], [-1.612, 0.776, -15.172], [-0.605, 5.652, -17.295], [-4.255, 2.608, -14.731], [-0.897, 3.797, -13.352], [-2.808, 5.981, -13.357], [2.3, 4.592, -12.078], [0.043, 2.224, -10.871], [0.031, 6.802, -11.217], [-0.105, 4.608, -9.3], [-4.418, 4.407, -9.208], [2.229, 4.501, -7.901], [-2.232, 4.5, -7.78], [-2.25, 6.751, -6.324], [2.25, 6.751, -6.324], [0.0, 6.751, -4.631], [0.0, 2.25, -4.631], [0.0, 0.0, -2.94], [0.0, 4.501, -2.94], [2.25, 4.501, -1.47], [-2.25, 4.501, -1.47], [-2.25, 6.751, 0.0], [2.25, 6.751, 0.0], [0.0, 6.751, 1.693], [0.0, 2.25, 1.693], [0.0, 0.0, 3.384], [0.0, 4.501, 3.384], [2.25, 4.501, 4.854], [-2.25, 4.501, 4.854], [-2.25, 6.751, 6.324], [2.25, 6.751, 6.324], [0.006, 6.709, 8.064], [-0.007, 2.227, 8.067], [3.608, 4.46, 9.458], [0.908, 4.464, 9.49], [-2.216, 2.263, 11.726], [2.282, 2.342, 11.955], [-4.368, 4.544, 12.094], [-0.081, 4.547, 12.115], [-4.467, 4.544, 15.087], [-2.219, 2.287, 15.165], [-2.223, 6.806, 15.196], [0.024, 4.548, 15.182], [-4.62, 4.561, 19.847], [0.077, 4.549, 18.3], [-2.263, 2.418, 18.444], [-2.272, 6.695, 18.332], [-5.906, 4.496, 23.605], [0.19, 4.543, 21.364], [-2.751, 4.305, 23.015]]}, "structure_relaxed_in_r2scan": {"lattice_angstrom": [[4.5, 4.501, 0.0], [-4.5, 4.501, 0.0], [0.887, -1.787, 41.007]], "species": ["Se", "Se", "Eu", "Se", "Se", "Eu", "Cd", "Cd", "Eu", "Te", "Te", "Cd", "Cd", "Se", "Se", "Cd", "Cd", "Te", "Te", "Cd", "Cd", "Se", "Se", "Cd", "Cd", "Te", "Te", "Cd", "Cd", "Se", "Se", "Cd", "Cd", "Te", "Te", "Cd", "Cd", "Eu", "Eu", "Se", "Se", "Eu", "Te", "Se", "Eu", "Cd", "Se", "Eu", "Eu", "Eu", "Eu", "Cd"], "cartesian_positions_angstrom": [[1.97, 4.053, -19.883], [-2.556, 3.79, -19.826], [1.94, 3.761, -16.862], [-1.601, 0.939, -14.626], [-0.263, 6.05, -16.961], [-4.384, 2.35, -14.165], [-0.755, 3.63, -13.762], [-3.117, 5.837, -14.192], [2.111, 4.336, -11.94], [-0.118, 2.162, -11.013], [-0.046, 6.705, -10.989], [-0.177, 4.4, -9.27], [-4.438, 4.45, -9.236], [2.196, 4.486, -7.856], [-2.289, 4.496, -7.716], [-2.25, 6.751, -6.324], [2.25, 6.751, -6.324], [0.0, 6.751, -4.631], [0.0, 2.25, -4.631], [0.0, 0.0, -2.94], [0.0, 4.501, -2.94], [2.25, 4.501, -1.47], [-2.25, 4.501, -1.47], [-2.25, 6.751, 0.0], [2.25, 6.751, 0.0], [0.0, 6.751, 1.693], [0.0, 2.25, 1.693], [0.0, 0.0, 3.384], [0.0, 4.501, 3.384], [2.25, 4.501, 4.854], [-2.25, 4.501, 4.854], [-2.25, 6.751, 6.324], [2.25, 6.751, 6.324], [0.007, 6.714, 8.044], [-0.004, 2.21, 8.044], [3.601, 4.451, 9.511], [0.896, 4.451, 9.51], [-2.248, 2.213, 11.841], [2.253, 2.296, 12.041], [-4.373, 4.504, 12.11], [-0.124, 4.504, 12.089], [-4.495, 4.485, 15.11], [-2.237, 2.233, 15.094], [-2.235, 6.745, 15.105], [0.016, 4.485, 15.121], [-4.595, 4.504, 19.727], [0.082, 4.461, 18.138], [-2.306, 2.407, 18.34], [-2.225, 6.606, 18.206], [-5.697, 6.115, 24.12], [0.48, 4.381, 21.127], [-3.416, 4.092, 22.337]]}}], "notes_on_the_results": {"notes": ["in cell 1 the two interfaces together are rich in the semiconductor's anions, as the search could choose among a face's endings and add atoms; a real contact with fewer to draw on could have another barrier", "in cell 1 none of the contact's atoms is clear of the semiconductor's, so the Fermi level is the reacted layer's, which needn't be a metal", "a thin film of so reactive a metal may not keep the strain whose energy is taken out of the interface energy, and that strain energy is worth under 0.01 J/m², or under 1% of the interface energy", "at electron barriers under 0.14 eV the Fermi level is inside r²SCAN's own conduction band, whose electrons may hold the barrier up", "in its cell the two crystals have mixed, so the interface isn't abrupt: the barrier there is that of the mixed layer found, and not of the contact's own crystal and face, and the interface energy includes the heat of that reaction, as far as this thin cell and short search let it go", "the search could add or remove atoms at the chemical potentials given, as if from a reservoir, and the interface energy includes what that gained; had the two crystals been their only source, with pure elements left over or the alloy's proportions shifted, the same cells would give −4.85 J/m², or less if those elements reacted in turn", "the learned potential has this contact's own cell up to 8% from r²SCAN's, so its choice of cells is less sure", "along (001) this ordered alloy is a stack of pure planes, and the search tried only three of each face's four endings, so which parent compound's layer meets the contact, and a surplus of up to a plane, may come from that limit or from only a slight preference", "the learned potential has no spin; in r²SCAN the moments were started parallel, and some may have turned over; no other start was tried, though another order may lie lower, and the real crystal may be antiferromagnetic or nonmagnetic"]}, "run_times": ["structure search with the learned potential PET-MAD, 2 runs (52 to 107 atoms): 342 to 534 s each on 16 vCPUs (AMD EPYC).", "r²SCAN relaxation in our DFT code (52 atoms): 248 s on 16 vCPUs (AMD EPYC).", "r²SCAN single point in our DFT code (52 atoms): 1,028 s on 16 vCPUs (AMD EPYC).", "r²SCAN relaxation of the bulk contact, strained and unstrained, in our DFT code (1 atoms): 22 s on 4 vCPUs (AMD EPYC)."]}